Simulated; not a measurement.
{"formula": "Sr3Ti2O7", "space_group": "I4/mmm", "property": "relaxed structure and ground state", "method": {"name": "BEEF-vdW", "program": "VASP 6.6.1", "in_general": "The crystal is relaxed with density functional theory in VASP, a plane-wave PAW code, using BEEF-vdW, a nonlocal van der Waals functional that was trained on molecules, solids and surfaces, with spin. DFT starts from a learned potential's guess (PET-MAD or PET-OMat) where that lies near the starting structure, and from the starting structure too where the guess goes far. A few collinear magnetic orders are tried wherever a moment survives, and the relaxation keeps the starting symmetry unless such an order lowers it. All this is at 0 K, for perfectly ordered crystals, without zero-point energy, spin–orbit coupling or a Hubbard U. VASP gives the energies, forces and stresses, and our own optimiser moves the atoms and the cell, with the stress corrected for the finite cutoff."}, "values": {"volume_Å3_per_atom": 13.33, "density_g_per_cm3": 4.88, "formation_energy_eV_per_atom": -3.146, "band_gap_eV": 1.92, "least_direct_gap_eV": 2.21, "magnetic_order": "none"}, "structure": {"cell": {"a": 3.945, "c": 20.566}, "sites": [["Sr", "2a", 0, 0, 0], ["Sr", "4e", 0, 0, 0.1842], ["Ti", "4e", 0, 0, 0.4024], ["O", "2b", 0, 0, 0.5], ["O", "4e", 0, 0, 0.3065], ["O", "8g", 0, 0.5, 0.0962]], "relaxed_in": "BEEF-vdW", "starting_structure": "a measured one from the Crystallography Open Database", "before_relaxation": {"space_group": "I4/mmm", "cell": {"a": 3.899, "c": 20.4}, "sites": [["Sr", "2a", 0, 0, 0], ["Sr", "4e", 0, 0, 0.185], ["Ti", "4e", 0, 0, 0.405], ["O", "2b", 0, 0, 0.5], ["O", "4e", 0, 0, 0.31], ["O", "8g", 0, 0.5, 0.095]]}}, "measured": ["Measured at an unlisted temperature: a = 3.899 Å and c = 20.400 Å (Roczniki Chemii 33, 239, 1959; COD 1530317). The relaxed volume is 3.2% larger. In the measured cell, the relaxed fractional coordinates put every atom within 0.08 Å of its measured place."], "notes_on_the_results": {"notes": ["Relaxed Sr₃Ti₂O₇: space group I4/mmm, 12 atoms in the primitive cell, 13.33 Å³ per atom, 4.88 g/cm³", "Neighbours: Sr1 has 12 O at 2.79 Å [SrO₁₂ cuboctahedron]. Sr2 has 9 O (1 at 2.52, 4 at 2.68 and 4 at 2.80 Å). Ti has 6 O (5 at 1.97 and 1 at 2.01 Å) [TiO₆ octahedron]. O1 has 2 Ti at 2.01 Å (180° apart) and 4 Sr at 2.79 Å. O2 has 1 Ti at 1.97 Å and 5 Sr (1 at 2.52 and 4 at 2.80 Å). O3 has 2 Ti at 1.97 Å (178° apart) and 4 Sr (2 at 2.68 and 2 at 2.79 Å). The shortest Sr–Ti distance is 3.31 Å, Sr–Sr 3.79 Å and Ti–Ti 3.94 Å.", "Formation energy: −3.146 eV per atom, from fcc Sr (space group Fm-3m), hcp Ti (space group P6_3/mmc) and O₂ molecules.", "Magnetism: no moments survive from a start with parallel spins.", "Band gap (BEEF-vdW): 1.92 eV, indirect, from the zone-boundary point k = (0.5, 0.5, 0) to Γ. The least direct gap is 2.21 eV, at Γ. Here k is in the reciprocal axes of the conventional cell."]}, "run_times": {"this_calculation": ["VASP, BEEF-vdW single point, 2 runs (12 atoms): 49 s (49 k-points, spin-polarised, light settings) and 50 s (128 k-points) on 16 vCPUs.", "The learned potential PET-OMat, finite-difference Hessian to precondition DFT's relaxation (12 atoms): 10 s on 4 vCPUs (AMD EPYC).", "VASP, BEEF-vdW relaxation (12 atoms, 49 k-points, 3 steps): 3.0 min on 16 vCPUs (AMD EPYC).", "VASP, BEEF-vdW single point with band energies (12 atoms, 64 k-points, bands at 76 k-points): 85 s on 16 vCPUs (Intel Xeon).", "Together these used 97 vCPU-minutes."]}}